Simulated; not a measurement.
{"formula": "Ba3Sb2F", "space_group": "Cmcm", "property": "orbital make-up of the electronic states", "method": {"name": "r²SCAN+rVV10, with Löwdin's projections of the states", "program": "our DFT code", "known_error": "In our tests on 61 crystals, our DFT code and VASP agreed within 0.05 eV on a centre and 1 point on a share nine times in ten, but another choice of orbitals often changes a share by 10 to 60% of itself, and typically moves a centre by 0.1 eV, or by 0.3 for an early metal's d and 0.7 for a metal's p."}, "notes": ["Our DFT code projects the states on free atoms' orbitals, made orthogonal by Löwdin's method, and our own script averages over energy, so counts and shares are approximate.", "A shell's centre is the mean energy of the middle 80% of its filled states, over all its element's atoms, and its marks are the means around their 10% and 90% points. Its count includes its share of the bonds, so a formally empty shell has one too.", "What a shell has below the lowest energy that is counted, as in the 2s bands of N, O and F, is left out, so its count can be short.", "Energies are from the Fermi level, and states are counted down to −12 eV, or −17 for Ba 5p and Sb 5s. A shell may have gaps between its marks, so its centre is a mean and needn't be a level. Weight in a distant band can pull a mark far out, and the centre too.", "Densities of states are of both spins, and are converged to about 5%, except beside narrow peaks and in dips. Those at the Fermi level are averaged over about 0.1 eV, so beside a steep edge they take in its tail.", "The rest of the states lies in shells that aren't named, such as most elements' outer s, or in no orbital, as between the atoms. Most metals' empty p shells aren't projected on, so their neighbours' counts and shares take in part of that weight.", "The empty d shell of Ba is projected on for the shares, and not for the counts.", "The d shell of Ba is wide enough to take in part of the neighbours' states, so its weight at the Fermi level can be too high.", "These states are calculated without spin–orbit coupling, which would split Ba 5p and Sb 5p."], "structure": {"cell": {"a": 4.586, "b": 24.308, "c": 7.396}, "sites": [["Ba", "4c", 0, 0.2143, 0.25], ["Ba", "8f", 0, 0.4137, 0.0159], ["Sb", "4c", 0, 0.0082, 0.25], ["Sb", "4c", 0, 0.8237, 0.25], ["F", "4c", 0, 0.6555, 0.25]], "relaxed_in": "r²SCAN+rVV10", "starting_structure": "a calculated one from the Alexandria database"}, "values": {"filled_shells": {"Ba 5p": {"electrons_per_atom": 6.0, "centre_eV": -13.54, "lower_mark_eV": -14.0, "upper_mark_eV": -13.1}, "Sb 5s": {"electrons_per_atom": 1.8, "centre_eV": -8.02, "lower_mark_eV": -8.7, "upper_mark_eV": -7.7}, "Sb 5p": {"electrons_per_atom": 4.6, "centre_eV": -1.15, "lower_mark_eV": -2.1, "upper_mark_eV": -0.4}, "F 2p": {"electrons_per_atom": 5.7, "centre_eV": -6.25, "lower_mark_eV": -6.4, "upper_mark_eV": -6.1}}, "states_at_the_fermi_level_per_eV_per_atom": 0.27, "mean_states_per_eV_per_atom_in_ranges_from_the_fermi_level": {"−1.5 to 0 eV": 0.84, "−0.3 to 0 eV": 0.33, "0 to 0.3 eV": 0.18, "0 to 1.5 eV": 0.11}, "shares_at_the_fermi_level_percent": {"Sb 5p": 75, "Ba 5d": 20, "Sb 5s": 1, "the rest": 4}, "states_at_the_fermi_level_per_eV_per_atom_of_its_element": {"Ba 5d": 0.11, "Sb 5s": 0.008, "Sb 5p": 0.61, "F 2p": 0.006}}, "ground_state": {"method": "r²SCAN+rVV10", "program": "our DFT code", "energy_above_hull_meV_per_atom": 65, "magnetic_order": "none"}, "notes_on_the_results": {"notes": ["Within 1.5 eV of the Fermi level the density of states, per eV and atom and averaged over about 0.1 eV, is highest (1.21) at −0.80 eV. It stays above half of that from −1.93 to −0.38 eV, which reaches beyond those 1.5 eV. Within 1.5 eV of the Fermi level it is lowest (0.061) at +0.60 eV."]}, "run_times": {"this_property": ["Our DFT code, r²SCAN+rVV10 single point with density of states, 2 runs (12 atoms, 320 k-points, 2,025-point k-mesh for the density of states): 65 to 80 s each on 16 vCPUs.", "Of these, the runs added for the analysis of the shells (methods run: r²SCAN+rVV10) used 17 vCPU-minutes.", "Of these, the runs added for the analysis of the Fermi level (methods run: r²SCAN+rVV10) used 21 vCPU-minutes.", "A calculation may also rest on runs that weren't added for it."]}}